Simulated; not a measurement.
{"molecule": "TePh2", "what": "The cross section and rate for the ionisation of diphenyltellurium by electrons, with its polarisability, in the gas", "formula": "C12H10Te", "ligands": {"Ph": "phenyl"}, "about": "Each species is calculated as one molecule in vacuum, in its lowest form found. Molecules are chosen to fill series, and some have never been made.", "series": ["The ions of MPh2, in the gas", "The ions of TePhX, in the gas", "The ions of TeX2, in the gas", "The ions of TeH₂₋ₙPhₙ, in the gas", "The ions of TeMe₂₋ₙPhₙ, in the gas", "The ions of TePh₂₋ₙClₙ, in the gas"], "method": {"structure": "The lowest form found of the neutral, a singlet, from starts that the learned potential OrbMol-v2 proposed. It was relaxed in ωB97X-D3(BJ), in PySCF.", "cross_section": "The binary-encounter-Bethe (BEB) model of Kim and Rudd (Phys. Rev. A 50, 3954), a formula with no fitted constant, on the binding and kinetic energies of Hartree–Fock orbitals from PySCF 2.15.1. Those are in def2-TZVP. The level with the largest share (93%) of the orbital that ωB97X-D3(BJ)'s ion lacks is moved to ωB97M-V's vertical ionisation energy, as is any that lies above that, and the others keep Hartree–Fock's energies, which are often too deep. The rates depend strongly on those levels, so they're rougher than the peak. It's the total over all the ions that a collision gives, but leaves out excitation followed by autoionisation. Orbitals of like energies are listed together. Atoms beyond Ne have that basis uncontracted, and SBKJC core potentials, after Huo and Kim (Chem. Phys. Lett. 319, 576). Ionisation from those cores is left out.", "on_G₀W₀'s_levels": "The same sum, on ωB97X-D3(BJ)'s orbitals in that basis, with their binding energies from PySCF's G₀W₀ (density-fitted, by analytic continuation), and with no level moved. Each estimates a band of the photoelectron spectrum, without spin–orbit coupling, though beyond about 20 eV a real band often breaks up into satellites. Levels that DFT puts deeper than 40 eV only keep DFT's energies, and are marked so. A level's make-up is Löwdin's, in the free atoms' orbitals.", "dipole_and_polarisability": "ωB97M-V without its VV10 term, in PySCF, with all electrons in x2c-TZVPPall and diffuse functions. The polarisability is the electronic part alone, from the dipole in small static fields."}, "checks_against_measurements": ["On 13 measured peak cross sections of main-group molecules (etchants, CO2 and halides of Si, Ga, Ge and Sn), BEB on Hartree–Fock's levels is off by a mean of 1.54 Å² (20.6%), and it misses the limits that were set beforehand (20% in values, 50% in their differences, and 85% of those with the right sign). Its mean signed error is -9.8%, and its largest is 3.71 Å². Its differences between related molecules are 38% off, and 10 of the 11 that are clearly not zero have the right sign. On those 13, BEB on G₀W₀'s levels is off by 22.7%, and misses the limits too. On 7 more (alcohols, oxides of nitrogen and C2H2), which are too few to judge, the two are off by 12.5% and 20.6%, or 16.1% and 19.5% with a rough value for SiMe4.", "The rates, and the cross sections away from the peak, aren't checked.", "On 240 measured photoelectron bands up to 20 eV, of 50 small closed-shell molecules with no metal (matched in order), G₀W₀ is off by a mean of 0.24 eV (1.6%) and at most 1.0 eV, which passes the limit of 3% that was set beforehand. On 58 measured first bands of closed shells, many with heavy atoms, G₀W₀ is off by a mean of 0.15 eV (1.3%) and at most 0.5 eV, which passes the limit of 3% that was set beforehand. Radicals' aren't checked.", "On 16 measured polarisabilities (of hydrides, halides, three metallocenes and OsO4), ωB97M-V is off by a mean of 0.31 Å³ (3.6%), which passes the limit of 6% that was set beforehand, as do its trends. It had no case like this one, so this counts as unchecked."], "vertical_ionisation_energy_eV": {"ωB97M-V": 7.43, "PBE0-D3(BJ)": 7.27, "r²SCAN-D4": 7.19, "B2GP-PLYP-D3(BJ)": 7.37}, "Hartree–Fock_orbitals_[binding_eV,kinetic_eV,electrons]": [[7.5, 19.0, 2, "moved to the ionisation energy"], [9.3, 28.0, 4], [9.5, 27.4, 2], [9.9, 23.7, 2], [11.1, 24.5, 2], [12.1, 33.5, 2], [13.6, 37.0, 4], [13.9, 24.9, 4], [14.6, 33.1, 2], [15.2, 32.7, 2], [16.1, 32.1, 4], [17.1, 33.9, 4], [17.1, 38.8, 4], [18.6, 27.8, 2], [19.1, 25.9, 2], [20.8, 27.6, 2], [22.4, 38.9, 6], [23.4, 28.8, 2], [27.7, 41.6, 8], [31.4, 38.9, 4], [306.0, 435.9, 24]], "BEB_cross_section_Å²": {"8 eV": 0.206, "10 eV": 1.3, "12 eV": 3.41, "15 eV": 6.86, "20 eV": 13.0, "30 eV": 21.8, "50 eV": 28.9, "70 eV": 30.0, "100 eV": 28.8, "200 eV": 22.4, "500 eV": 12.9, "1000 eV": 7.8}, "its_peak": {"eV": 69, "Å²": 30.0}, "BEB_rate_coefficient_for_Maxwellian_electrons_m³_per_s": {"kT = 2 eV": {"value": 1.8e-15, "with_the_methods'_highest_and_lowest_ionisation_energies": [1.8e-15, 1.9e-15]}, "kT = 3 eV": {"value": 1e-14, "with_the_methods'_highest_and_lowest_ionisation_energies": [1e-14, 1.1e-14]}, "kT = 5 eV": {"value": 5.3e-14, "with_the_methods'_highest_and_lowest_ionisation_energies": [5.3e-14, 5.5e-14]}, "kT = 10 eV": {"value": 2.3e-13, "with_the_methods'_highest_and_lowest_ionisation_energies": [2.3e-13, 2.4e-13]}}, "on_G₀W₀'s_levels": {"G₀W₀_levels_[binding_eV,kinetic_eV,electrons,make-up]": [[7.4, 19.0, 2, "75% Te 5p, 24% C 2p"], [9.2, 30.1, 4, "94% C 2p"], [9.4, 29.3, 2, "93% C 2p"], [9.6, 26.8, 2, "79% C 2p"], [10.4, 26.8, 2, "49% C 2p, 37% Te 5p"], [11.0, 34.4, 2, "65% C 2p, 21% Te 5p"], [12.3, 37.9, 4, "69% C 2p, 30% H 1s"], [12.6, 26.9, 2, "92% C 2p"], [13.0, 27.0, 2, "84% C 2p"], [13.0, 32.4, 2, "72% C 2p"], [13.7, 32.1, 2, "71% C 2p"], [14.5, 32.9, 4, "72% C 2p, 25% H 1s"], [15.1, 38.7, 4, "86% C 2p"], [15.4, 35.3, 4, "54% C 2p, 29% H 1s"], [16.8, 28.1, 2, "53% C 2p, 25% H 1s"], [17.2, 26.1, 2, "61% C 2p, 25% H 1s"], [18.4, 32.1, 2, "51% C 2p"], [19.6, 39.5, 6, "52% C 2p, 30% C 2s"], [20.2, 26.6, 2, "41% C 2p, 33% Te 5s"], [23.5, 43.2, 6, "59% C 2s, 27% C 2p"], [23.7, 38.0, 2, "55% C 2s, 28% C 2p"], [26.3, 39.4, 4, "72% C 2s"], [279.9, 435.4, 24, "99% C 1s", "DFT's"]], "BEB_cross_section_Å²": {"8 eV": 0.226, "10 eV": 1.41, "12 eV": 3.7, "15 eV": 7.89, "20 eV": 15.2, "30 eV": 25.4, "50 eV": 32.9, "70 eV": 34.0, "100 eV": 32.4, "200 eV": 25.0, "500 eV": 14.3, "1000 eV": 8.63}, "its_peak": {"eV": 67, "Å²": 34.0}, "BEB_rate_coefficient_for_Maxwellian_electrons_m³_per_s": {"kT = 2 eV": 2e-15, "kT = 3 eV": 1.2e-14, "kT = 5 eV": 6.1e-14, "kT = 10 eV": 2.7e-13}, "agreement": "Its first level, at 7.39 eV, is 1% below ωB97M-V's vertical ionisation energy. Its peak is 13% above that on Hartree–Fock's levels, and its rate at kT = 3 eV is 14% above theirs."}, "in_ωB97M-V": {"dipole_moment_D": 1.36, "mean_polarisability_Å³": 27.3}, "atoms_in_ωB97X-D3(BJ)_Å": "Te 0.000 0.000 0.000; C -2.209 -0.664 2.006; C -3.087 -1.485 2.712; C -3.082 -2.867 2.500; C -2.205 -3.423 1.568; C -1.338 -2.601 0.844; C -1.334 -1.219 1.063; H -2.207 0.416 2.181; H -3.773 -1.045 3.441; H -3.766 -3.510 3.061; H -2.202 -4.503 1.393; H -0.668 -3.037 0.098; C -2.694 0.994 -1.056; C -3.641 1.941 -1.444; C -3.343 3.305 -1.370; C -2.098 3.718 -0.895; C -1.153 2.772 -0.487; C -1.446 1.407 -0.571; H -2.926 -0.073 -1.125; H -4.615 1.612 -1.815; H -4.084 4.046 -1.682; H -1.861 4.784 -0.829; H -0.188 3.101 -0.093", "run_times": ["ωB97X-D3(BJ) relaxations of a neutral species, with its vibrations, and its single points in four functionals and with spin–orbit coupling, and its ions at that structure, its Hartree–Fock orbitals and its dipole in small fields, in PySCF (23 atoms): 1,464 s on 16 vCPUs (AMD EPYC).", "ωB97X-D3(BJ) single points of a neutral and its cation, with the neutral's Hartree–Fock orbitals and G0W0 levels, in PySCF (23 atoms): 373 s on 16 vCPUs (AMD EPYC)."]}